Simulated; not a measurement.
{"material": "amorphous La₀.₇Al₀.₃O₁.₅ on GaN", "family": "amorphous insulators on GaN and silicon carbide", "design": {"channel": "GaN", "host": "La", "guest": "Al", "share": 0.3, "nitrogen": 0}, "what": "one periodic stack of amorphous La₀.₇Al₀.₃O₁.₅ and GaN(0001), with two interfaces", "formula": "Al12Ga120La28H18N120O69", "method": "Quenched from the melt with the learned potential PET-MAD, and partly relaxed in r²SCAN with the channel's inner planes held. The barriers use this stack's line-up, HSE06 edges for the channel, and dielectric-dependent PBE0 edges for the vibrating glass. The channel is two mirrored halves, whose backs are capped with hydrogen and face each other across a gap.", "check_against_measurements": {"summary": "Barriers for holes were compared with 18 photoemission values from three groups, mostly of simple oxides on GaN. A change of insulator within one group's values was 0.63 eV off, against 1.03 eV for predicting no change, but among the metal oxides alone it was hardly better than predicting no change. Barriers for electrons failed the same check (1.6 eV off, no better than no change), and oxynitrides, the interface's own dipole and the other properties are unchecked.", "properties": {"barrier for holes": {"bar": "missed, with an error in a change of 0.63 eV, where 0.5 was allowed and predicting no change gives 1.03", "least_change_taken_as_resolved": "0.65 eV"}}, "failed": {"barrier for electrons": "an error in a change of 1.63 eV, against a bar of 0.50 and 1.60 for predicting no change"}}, "known_limit": "Against 12 measured cases on GaN and SiC, ten of this method's conduction edges were within about 0.8 eV, as often high as low. MgO's was about 3 eV too low, and that of an oxide of Al and Ti 1.5 eV too high. So a change in the barrier for electrons between insulators was no better than predicting none.", "caveats": ["By our own rule, a cell is partly crystallised if its cations' strongest Bragg peak is over half a perfect crystal's. Glassy ones have 0.15 to 0.4 of it, and some lie between.", "The hybrid's gaps of these glasses can miss those of real films by about 2 eV either way. Silica's is 9.9 eV against a measured 8.9 (Afanas'ev and Stesmans, 2000), and MgO's barriers on GaN are 2.3 eV for holes and 0.1 for electrons, against a measured 1.2 and 2.8 (Supardan and colleagues, 2019)."], "against_photoemission": "This very pair wasn't compared. In the check's La₂O₃ on GaN, the barrier for holes is 0.97 eV below one group's measured value. This design may miss by another amount.", "quench_ps": 13.8, "partly_crystallised": false, "strongest_bragg_peak_of_the_cations": 0.173, "barriers_ev": {"electrons": 1.48, "holes": 0.877}, "r2scan_gap_at_one_k_point_ev": 2.086, "largest_force_left_ev_angstrom": 0.228, "structure_from_learned_potential": {"lattice_angstrom": [[9.567, 5.524, 0.0], [-9.567, 5.524, 0.0], [0.0, 0.0, 47.138]], "sites_fractional": [["Ga", 0.9986, 0.494, 0.5961], ["Ga", 0.1691, 0.8325, 0.5952], ["Ga", 0.9975, 0.0008, 0.5969], ["Ga", 0.1689, 0.3278, 0.5957], ["Ga", 0.326, 0.6568, 0.5969], ["Ga", 0.3311, 0.1622, 0.5945], ["Ga", 0.4984, 0.4975, 0.5937], ["Ga", 0.672, 0.8309, 0.5932], ["Ga", 0.5032, 0.9987, 0.5938], ["Ga", 0.662, 0.3299, 0.5967], ["Ga", 0.8339, 0.6643, 0.5874], ["Ga", 0.8334, 0.1659, 0.5924], ["N", 0.1629, 0.6629, 0.5823], ["N", 0.3343, 0.9977, 0.5809], ["N", 0.1663, 0.1624, 0.581], ["N", 0.3322, 0.4962, 0.5811], ["N", 0.4979, 0.8253, 0.583], ["N", 0.498, 0.3304, 0.5822], ["N", 0.6657, 0.661, 0.5798], ["N", 0.8342, 0.9994, 0.5804], ["N", 0.6653, 0.1676, 0.5804], ["N", 0.8319, 0.4955, 0.5815], ["N", 0.0009, 0.8336, 0.5825], ["N", 0.0053, 0.3329, 0.5817], ["Ga", 0.1663, 0.666, 0.5406], ["Ga", 0.3337, 0.0001, 0.5398], ["Ga", 0.1668, 0.1667, 0.5401], ["Ga", 0.3324, 0.4994, 0.54], ["Ga", 0.4989, 0.8317, 0.5406], ["Ga", 0.4999, 0.3325, 0.5403], ["Ga", 0.665, 0.6658, 0.5385], ["Ga", 0.8343, 0.0004, 0.5396], ["Ga", 0.6662, 0.1669, 0.5396], ["Ga", 0.8332, 0.4971, 0.5395], ["Ga", 0.0024, 0.836, 0.5397], ["Ga", 0.0017, 0.3337, 0.5402], ["N", 0.0, 0.5, 0.5266], ["N", 0.1667, 0.8333, 0.5266], ["N", 0.0, 0.0, 0.5266], ["N", 0.1667, 0.3333, 0.5266], ["N", 0.3333, 0.6667, 0.5266], ["N", 0.3333, 0.1667, 0.5266], ["N", 0.5, 0.5, 0.5266], ["N", 0.6667, 0.8333, 0.5266], ["N", 0.5, 0.0, 0.5266], ["N", 0.6667, 0.3333, 0.5266], ["N", 0.8333, 0.6667, 0.5266], ["N", 0.8333, 0.1667, 0.5266], ["Ga", 0.0, 0.5, 0.485], ["Ga", 0.1667, 0.8333, 0.485], ["Ga", 0.0, 0.0, 0.485], ["Ga", 0.1667, 0.3333, 0.485], ["Ga", 0.3333, 0.6667, 0.485], ["Ga", 0.3333, 0.1667, 0.485], ["Ga", 0.5, 0.5, 0.485], ["Ga", 0.6667, 0.8333, 0.485], ["Ga", 0.5, 0.0, 0.485], ["Ga", 0.6667, 0.3333, 0.485], ["Ga", 0.8333, 0.6667, 0.485], ["Ga", 0.8333, 0.1667, 0.485], ["N", 0.1667, 0.6667, 0.4715], ["N", 0.3333, 1.0, 0.4715], ["N", 0.1667, 0.1667, 0.4715], ["N", 0.3333, 0.5, 0.4715], ["N", 0.5, 0.8333, 0.4715], ["N", 0.5, 0.3333, 0.4715], ["N", 0.6667, 0.6667, 0.4715], ["N", 0.8333, 1.0, 0.4715], ["N", 0.6667, 0.1667, 0.4715], ["N", 0.8333, 0.5, 0.4715], ["N", 0.0, 0.8333, 0.4715], ["N", 1.0, 0.3333, 0.4715], ["Ga", 0.1667, 0.6667, 0.4299], ["Ga", 0.3333, 1.0, 0.4299], ["Ga", 0.1667, 0.1667, 0.4299], ["Ga", 0.3333, 0.5, 0.4299], ["Ga", 0.5, 0.8333, 0.4299], ["Ga", 0.5, 0.3333, 0.4299], ["Ga", 0.6667, 0.6667, 0.4299], ["Ga", 0.8333, 1.0, 0.4299], ["Ga", 0.6667, 0.1667, 0.4299], ["Ga", 0.8333, 0.5, 0.4299], ["Ga", 0.0, 0.8333, 0.4299], ["Ga", 1.0, 0.3333, 0.4299], ["N", 0.0, 0.5, 0.4164], ["N", 0.1667, 0.8333, 0.4164], ["N", 0.0, 0.0, 0.4164], ["N", 0.1667, 0.3333, 0.4164], ["N", 0.3333, 0.6667, 0.4164], ["N", 0.3333, 0.1667, 0.4164], ["N", 0.5, 0.5, 0.4164], ["N", 0.6667, 0.8333, 0.4164], ["N", 0.5, 0.0, 0.4164], ["N", 0.6667, 0.3333, 0.4164], ["N", 0.8333, 0.6667, 0.4164], ["N", 0.8333, 0.1667, 0.4164], ["Ga", 0.0, 0.5, 0.3748], ["Ga", 0.1667, 0.8333, 0.3748], ["Ga", 0.0, 0.0, 0.3748], ["Ga", 0.1667, 0.3333, 0.3748], ["Ga", 0.3333, 0.6667, 0.3748], ["Ga", 0.3333, 0.1667, 0.3748], ["Ga", 0.5, 0.5, 0.3748], ["Ga", 0.6667, 0.8333, 0.3748], ["Ga", 0.5, 0.0, 0.3748], ["Ga", 0.6667, 0.3333, 0.3748], ["Ga", 0.8333, 0.6667, 0.3748], ["Ga", 0.8333, 0.1667, 0.3748], ["N", 0.1667, 0.6667, 0.3613], ["N", 0.3333, 1.0, 0.3613], ["N", 0.1667, 0.1667, 0.3613], ["N", 0.3333, 0.5, 0.3613], ["N", 0.5, 0.8333, 0.3613], ["N", 0.5, 0.3333, 0.3613], ["N", 0.6667, 0.6667, 0.3613], ["N", 0.8333, 1.0, 0.3613], ["N", 0.6667, 0.1667, 0.3613], ["N", 0.8333, 0.5, 0.3613], ["N", 0.0, 0.8333, 0.3613], ["N", 1.0, 0.3333, 0.3613], ["H", 0.3333, 1.0, 0.3396], ["H", 0.1667, 0.1667, 0.3396], ["H", 0.3333, 0.5, 0.3396], ["H", 0.5, 0.8333, 0.3396], ["H", 0.6667, 0.6667, 0.3396], ["H", 0.6667, 0.1667, 0.3396], ["H", 0.8333, 0.5, 0.3396], ["H", 0.0, 0.8333, 0.3396], ["H", 1.0, 0.3333, 0.3396], ["Ga", 0.9975, 0.5077, 0.9989], ["Ga", 0.1732, 0.8365, 0.9993], ["Ga", 0.0011, 0.9972, 0.9978], ["Ga", 0.168, 0.3375, 0.0014], ["Ga", 0.3351, 0.6682, 0.9988], ["Ga", 0.3415, 0.1694, 0.9981], ["Ga", 0.4977, 0.5006, 0.0005], ["Ga", 0.6656, 0.8347, 0.0013], ["Ga", 0.4999, 0.0008, 0.0032], ["Ga", 0.6683, 0.3351, 0.0006], ["Ga", 0.8224, 0.6613, 0.9997], ["Ga", 0.8374, 0.1712, 0.0022], ["N", 0.1696, 0.6685, 0.0127], ["N", 0.3331, 0.0028, 0.0142], ["N", 0.168, 0.1658, 0.0117], ["N", 0.3337, 0.5034, 0.0141], ["N", 0.4983, 0.8325, 0.0143], ["N", 0.5023, 0.3365, 0.0134], ["N", 0.663, 0.6677, 0.0145], ["N", 0.8369, 0.001, 0.0129], ["N", 0.6686, 0.1693, 0.0149], ["N", 0.8318, 0.5012, 0.0139], ["N", 0.9988, 0.8296, 0.0114], ["N", 0.0016, 0.341, 0.0135], ["Ga", 0.1674, 0.6668, 0.0546], ["Ga", 0.3326, 0.0006, 0.0554], ["Ga", 0.167, 0.166, 0.0542], ["Ga", 0.3339, 0.5012, 0.0553], ["Ga", 0.4993, 0.8323, 0.0555], ["Ga", 0.5001, 0.3336, 0.055], ["Ga", 0.6663, 0.6664, 0.0555], ["Ga", 0.8343, 0.9999, 0.055], ["Ga", 0.6671, 0.1675, 0.0559], ["Ga", 0.8334, 0.5002, 0.0552], ["Ga", 0.9999, 0.8327, 0.0541], ["Ga", 0.0006, 0.3352, 0.0552], ["N", 0.0, 0.5, 0.0687], ["N", 0.1667, 0.8333, 0.0687], ["N", 0.0, 0.0, 0.0687], ["N", 0.1667, 0.3333, 0.0687], ["N", 0.3333, 0.6667, 0.0687], ["N", 0.3333, 0.1667, 0.0687], ["N", 0.5, 0.5, 0.0687], ["N", 0.6667, 0.8333, 0.0687], ["N", 0.5, 0.0, 0.0687], ["N", 0.6667, 0.3333, 0.0687], ["N", 0.8333, 0.6667, 0.0687], ["N", 0.8333, 0.1667, 0.0687], ["Ga", 0.0, 0.5, 0.1102], ["Ga", 0.1667, 0.8333, 0.1102], ["Ga", 0.0, 0.0, 0.1102], ["Ga", 0.1667, 0.3333, 0.1102], ["Ga", 0.3333, 0.6667, 0.1102], ["Ga", 0.3333, 0.1667, 0.1102], ["Ga", 0.5, 0.5, 0.1102], ["Ga", 0.6667, 0.8333, 0.1102], ["Ga", 0.5, 0.0, 0.1102], ["Ga", 0.6667, 0.3333, 0.1102], ["Ga", 0.8333, 0.6667, 0.1102], ["Ga", 0.8333, 0.1667, 0.1102], ["N", 0.1667, 0.6667, 0.1238], ["N", 0.3333, 1.0, 0.1238], ["N", 0.1667, 0.1667, 0.1238], ["N", 0.3333, 0.5, 0.1238], ["N", 0.5, 0.8333, 0.1238], ["N", 0.5, 0.3333, 0.1238], ["N", 0.6667, 0.6667, 0.1238], ["N", 0.8333, 1.0, 0.1238], ["N", 0.6667, 0.1667, 0.1238], ["N", 0.8333, 0.5, 0.1238], ["N", 0.0, 0.8333, 0.1238], ["N", 1.0, 0.3333, 0.1238], ["Ga", 0.1667, 0.6667, 0.1653], ["Ga", 0.3333, 1.0, 0.1653], ["Ga", 0.1667, 0.1667, 0.1653], ["Ga", 0.3333, 0.5, 0.1653], ["Ga", 0.5, 0.8333, 0.1653], ["Ga", 0.5, 0.3333, 0.1653], ["Ga", 0.6667, 0.6667, 0.1653], ["Ga", 0.8333, 1.0, 0.1653], ["Ga", 0.6667, 0.1667, 0.1653], ["Ga", 0.8333, 0.5, 0.1653], ["Ga", 0.0, 0.8333, 0.1653], ["Ga", 1.0, 0.3333, 0.1653], ["N", 0.0, 0.5, 0.1789], ["N", 0.1667, 0.8333, 0.1789], ["N", 0.0, 0.0, 0.1789], ["N", 0.1667, 0.3333, 0.1789], ["N", 0.3333, 0.6667, 0.1789], ["N", 0.3333, 0.1667, 0.1789], ["N", 0.5, 0.5, 0.1789], ["N", 0.6667, 0.8333, 0.1789], ["N", 0.5, 0.0, 0.1789], ["N", 0.6667, 0.3333, 0.1789], ["N", 0.8333, 0.6667, 0.1789], ["N", 0.8333, 0.1667, 0.1789], ["Ga", 0.0, 0.5, 0.2204], ["Ga", 0.1667, 0.8333, 0.2204], ["Ga", 0.0, 0.0, 0.2204], ["Ga", 0.1667, 0.3333, 0.2204], ["Ga", 0.3333, 0.6667, 0.2204], ["Ga", 0.3333, 0.1667, 0.2204], ["Ga", 0.5, 0.5, 0.2204], ["Ga", 0.6667, 0.8333, 0.2204], ["Ga", 0.5, 0.0, 0.2204], ["Ga", 0.6667, 0.3333, 0.2204], ["Ga", 0.8333, 0.6667, 0.2204], ["Ga", 0.8333, 0.1667, 0.2204], ["N", 0.1667, 0.6667, 0.234], ["N", 0.3333, 1.0, 0.234], ["N", 0.1667, 0.1667, 0.234], ["N", 0.3333, 0.5, 0.234], ["N", 0.5, 0.8333, 0.234], ["N", 0.5, 0.3333, 0.234], ["N", 0.6667, 0.6667, 0.234], ["N", 0.8333, 1.0, 0.234], ["N", 0.6667, 0.1667, 0.234], ["N", 0.8333, 0.5, 0.234], ["N", 0.0, 0.8333, 0.234], ["N", 1.0, 0.3333, 0.234], ["H", 0.3333, 1.0, 0.2556], ["H", 0.1667, 0.1667, 0.2556], ["H", 0.3333, 0.5, 0.2556], ["H", 0.5, 0.8333, 0.2556], ["H", 0.6667, 0.6667, 0.2556], ["H", 0.6667, 0.1667, 0.2556], ["H", 0.8333, 0.5, 0.2556], ["H", 0.0, 0.8333, 0.2556], ["H", 1.0, 0.3333, 0.2556], ["O", 0.2109, 0.3172, 0.6347], ["O", 0.7867, 0.6377, 0.961], ["Al", 0.2255, 0.9998, 0.703], ["La", 0.6783, 0.9863, 0.661], ["O", 0.9513, 0.5053, 0.7025], ["Al", 0.6333, 0.5873, 0.7539], ["O", 0.3652, 0.1869, 0.9592], ["La", 0.0998, 0.4726, 0.8083], ["O", 0.2571, 0.6656, 0.8975], ["O", 0.5867, 0.2811, 0.8894], ["O", 0.499, 0.4706, 0.7317], ["La", 0.5737, 0.7275, 0.8067], ["O", 0.2463, 0.6365, 0.7024], ["O", 0.321, 0.1386, 0.6347], ["O", 0.7709, 0.2366, 0.6803], ["O", 0.8246, 0.1741, 0.963], ["O", 0.8188, 0.1769, 0.6302], ["O", 0.6889, 0.6363, 0.6802], ["O", 0.9463, 0.6787, 0.8483], ["La", 0.9157, 0.6906, 0.8], ["O", 0.8087, 0.6215, 0.751], ["O", 0.3403, 0.8427, 0.7458], ["O", 0.489, 0.5122, 0.9611], ["O", 0.363, 0.4457, 0.6837], ["O", 0.6733, 0.3189, 0.9608], ["Al", 0.1725, 0.1499, 0.6502], ["O", 0.3135, 0.0952, 0.7334], ["Al", 0.9554, 0.2394, 0.7602], ["La", 0.4073, 0.3602, 0.8191], ["La", 0.7948, 0.7552, 0.8699], ["O", 0.8706, 0.9761, 0.8862], ["O", 0.4393, 0.9936, 0.8782], ["O", 0.9983, 0.9853, 0.9571], ["Al", 0.815, 0.3397, 0.7111], ["O", 0.1989, 0.8441, 0.6339], ["O", 0.6493, 0.7517, 0.7536], ["O", 0.1329, 0.692, 0.7928], ["La", 0.2002, 0.1972, 0.9364], ["La", 0.2535, 0.2718, 0.7365], ["O", 0.5681, 0.2747, 0.8242], ["O", 0.5096, 0.8851, 0.8156], ["La", 0.1214, 0.6471, 0.6664], ["La", 0.794, 0.4291, 0.8577], ["O", 0.1803, 0.1186, 0.6867], ["Al", 0.3491, 0.9981, 0.6463], ["Al", 0.6671, 0.1632, 0.9525], ["O", 0.8255, 0.2573, 0.7425], ["O", 0.0201, 0.4406, 0.8557], ["La", 0.3679, 0.8813, 0.9285], ["La", 0.9782, 0.2076, 0.8674], ["La", 0.6762, 0.3541, 0.7722], ["La", 0.9828, 0.7474, 0.9374], ["La", 0.6561, 0.1064, 0.8156], ["La", 0.524, 0.0485, 0.7255], ["La", 0.2925, 0.9586, 0.7822], ["La", 0.909, 0.8601, 0.732], ["Al", 0.3324, 0.4863, 0.6498], ["O", 0.4991, 0.0031, 0.6328], ["La", 0.3848, 0.5506, 0.8779], ["O", 0.9977, 0.5443, 0.9599], ["Al", 0.6068, 0.1328, 0.8865], ["O", 0.9172, 0.1983, 0.7976], ["O", 0.6722, 0.3416, 0.6356], ["O", 0.1955, 0.8429, 0.9599], ["O", 0.7233, 0.8243, 0.6299], ["O", 0.1695, 0.9101, 0.8963], ["O", 0.3431, 0.3354, 0.8956], ["O", 0.5424, 0.1136, 0.7736], ["O", 0.0825, 0.8315, 0.7091], ["O", 0.2261, 0.9666, 0.831], ["O", 0.8554, 0.4471, 0.8042], ["Al", 0.6211, 0.683, 0.6519], ["O", 0.169, 0.2042, 0.8419], ["O", 0.8115, 0.5886, 0.9004], ["O", 0.0434, 0.8913, 0.7714], ["O", 0.9631, 0.4711, 0.6349], ["O", 0.5898, 0.5146, 0.7883], ["O", 0.0021, 0.1136, 0.7489], ["O", 0.5163, 0.0156, 0.9646], ["O", 0.3335, 0.5327, 0.8224], ["O", 0.6495, 0.8239, 0.9619], ["O", 0.0263, 0.2532, 0.9122], ["La", 0.4691, 0.6852, 0.7121], ["O", 0.5554, 0.6714, 0.9114], ["La", 0.8162, 0.0007, 0.9326], ["La", 0.0408, 0.0633, 0.8029], ["O", 0.019, 0.0296, 0.6343], ["O", 0.1735, 0.3522, 0.9625], ["O", 0.501, 0.5253, 0.633], ["O", 0.5089, 0.7368, 0.6651], ["La", 0.1176, 0.6427, 0.7391], ["Al", 0.5116, 0.6698, 0.9477], ["Al", 0.8112, 0.3162, 0.6468], ["O", 0.2695, 0.5895, 0.6335], ["O", 0.6552, 0.0913, 0.9182], ["O", 0.5799, 0.6048, 0.8498], ["O", 0.1113, 0.4081, 0.7589], ["O", 0.826, 0.843, 0.8188], ["La", 0.3206, 0.1218, 0.8708], ["O", 0.7448, 0.1832, 0.8617], ["La", 0.5588, 0.4054, 0.6844], ["O", 0.3548, 0.6739, 0.9574], ["La", 0.6113, 0.4431, 0.9295], ["La", 0.116, 0.478, 0.9333], ["La", 0.1839, 0.7723, 0.8599], ["O", 0.3585, 0.9949, 0.6829], ["O", 0.2715, 0.216, 0.7833], ["O", 0.6482, 0.3207, 0.7196], ["O", 0.6255, 0.9316, 0.7072]]}, "structure_after_r2scan": {"lattice_angstrom": [[9.567, 5.524, 0.0], [-9.567, 5.524, 0.0], [0.0, 0.0, 47.138]], "sites_fractional": [["Ga", 0.999, 0.4962, 0.5966], ["Ga", 0.1688, 0.835, 0.5952], ["Ga", 0.9988, 0.0051, 0.5972], ["Ga", 0.1715, 0.3334, 0.5971], ["Ga", 0.3253, 0.6595, 0.5973], ["Ga", 0.3313, 0.1657, 0.5945], ["Ga", 0.4984, 0.4998, 0.5946], ["Ga", 0.672, 0.8341, 0.5935], ["Ga", 0.5023, 0.0011, 0.5932], ["Ga", 0.6622, 0.332, 0.5969], ["Ga", 0.8344, 0.6661, 0.5879], ["Ga", 0.8344, 0.1681, 0.593], ["N", 0.1625, 0.6652, 0.5823], ["N", 0.3336, 0.0006, 0.5807], ["N", 0.1674, 0.1676, 0.5812], ["N", 0.3336, 0.4998, 0.5814], ["N", 0.4978, 0.8278, 0.5829], ["N", 0.4988, 0.3336, 0.5823], ["N", 0.6662, 0.6638, 0.5804], ["N", 0.8348, 0.0018, 0.5805], ["N", 0.6661, 0.1699, 0.5804], ["N", 0.8322, 0.4973, 0.5816], ["N", 0.0008, 0.8365, 0.5825], ["N", 0.0064, 0.3354, 0.5821], ["Ga", 0.1663, 0.6661, 0.5408], ["Ga", 0.3335, 0.0006, 0.5398], ["Ga", 0.1668, 0.1676, 0.5404], ["Ga", 0.3324, 0.4996, 0.5405], ["Ga", 0.4987, 0.8317, 0.5407], ["Ga", 0.5, 0.3331, 0.5405], ["Ga", 0.6649, 0.666, 0.5389], ["Ga", 0.8344, 0.0008, 0.5398], ["Ga", 0.6665, 0.1673, 0.5398], ["Ga", 0.8332, 0.4974, 0.5397], ["Ga", 0.0023, 0.8364, 0.54], ["Ga", 0.0022, 0.334, 0.5406], ["N", 0.0, 0.5, 0.5266], ["N", 0.1667, 0.8333, 0.5266], ["N", 0.0, 0.0, 0.5266], ["N", 0.1667, 0.3333, 0.5266], ["N", 0.3333, 0.6667, 0.5266], ["N", 0.3333, 0.1667, 0.5266], ["N", 0.5, 0.5, 0.5266], ["N", 0.6667, 0.8333, 0.5266], ["N", 0.5, 0.0, 0.5266], ["N", 0.6667, 0.3333, 0.5266], ["N", 0.8333, 0.6667, 0.5266], ["N", 0.8333, 0.1667, 0.5266], ["Ga", 0.0, 0.5, 0.485], ["Ga", 0.1667, 0.8333, 0.485], ["Ga", 0.0, 0.0, 0.485], ["Ga", 0.1667, 0.3333, 0.485], ["Ga", 0.3333, 0.6667, 0.485], ["Ga", 0.3333, 0.1667, 0.485], ["Ga", 0.5, 0.5, 0.485], ["Ga", 0.6667, 0.8333, 0.485], ["Ga", 0.5, 0.0, 0.485], ["Ga", 0.6667, 0.3333, 0.485], ["Ga", 0.8333, 0.6667, 0.485], ["Ga", 0.8333, 0.1667, 0.485], ["N", 0.1667, 0.6667, 0.4715], ["N", 0.3333, 1.0, 0.4715], ["N", 0.1667, 0.1667, 0.4715], ["N", 0.3333, 0.5, 0.4715], ["N", 0.5, 0.8333, 0.4715], ["N", 0.5, 0.3333, 0.4715], ["N", 0.6667, 0.6667, 0.4715], ["N", 0.8333, 1.0, 0.4715], ["N", 0.6667, 0.1667, 0.4715], ["N", 0.8333, 0.5, 0.4715], ["N", 0.0, 0.8333, 0.4715], ["N", 1.0, 0.3333, 0.4715], ["Ga", 0.1667, 0.6667, 0.4299], ["Ga", 0.3333, 1.0, 0.4299], ["Ga", 0.1667, 0.1667, 0.4299], ["Ga", 0.3333, 0.5, 0.4299], ["Ga", 0.5, 0.8333, 0.4299], ["Ga", 0.5, 0.3333, 0.4299], ["Ga", 0.6667, 0.6667, 0.4299], ["Ga", 0.8333, 1.0, 0.4299], ["Ga", 0.6667, 0.1667, 0.4299], ["Ga", 0.8333, 0.5, 0.4299], ["Ga", 0.0, 0.8333, 0.4299], ["Ga", 1.0, 0.3333, 0.4299], ["N", 0.0, 0.5, 0.4164], ["N", 0.1667, 0.8333, 0.4164], ["N", 0.0, 0.0, 0.4164], ["N", 0.1667, 0.3333, 0.4164], ["N", 0.3333, 0.6667, 0.4164], ["N", 0.3333, 0.1667, 0.4164], ["N", 0.5, 0.5, 0.4164], ["N", 0.6667, 0.8333, 0.4164], ["N", 0.5, 0.0, 0.4164], ["N", 0.6667, 0.3333, 0.4164], ["N", 0.8333, 0.6667, 0.4164], ["N", 0.8333, 0.1667, 0.4164], ["Ga", 0.0, 0.5, 0.3748], ["Ga", 0.1667, 0.8333, 0.3748], ["Ga", 0.0, 0.0, 0.3748], ["Ga", 0.1667, 0.3333, 0.3748], ["Ga", 0.3333, 0.6667, 0.3748], ["Ga", 0.3333, 0.1667, 0.3748], ["Ga", 0.5, 0.5, 0.3748], ["Ga", 0.6667, 0.8333, 0.3748], ["Ga", 0.5, 0.0, 0.3748], ["Ga", 0.6667, 0.3333, 0.3748], ["Ga", 0.8333, 0.6667, 0.3748], ["Ga", 0.8333, 0.1667, 0.3748], ["N", 0.1667, 0.6667, 0.3613], ["N", 0.3333, 1.0, 0.3613], ["N", 0.1667, 0.1667, 0.3613], ["N", 0.3333, 0.5, 0.3613], ["N", 0.5, 0.8333, 0.3613], ["N", 0.5, 0.3333, 0.3613], ["N", 0.6667, 0.6667, 0.3613], ["N", 0.8333, 1.0, 0.3613], ["N", 0.6667, 0.1667, 0.3613], ["N", 0.8333, 0.5, 0.3613], ["N", 0.0, 0.8333, 0.3613], ["N", 1.0, 0.3333, 0.3613], ["H", 0.3333, 1.0, 0.3396], ["H", 0.1667, 0.1667, 0.3396], ["H", 0.3333, 0.5, 0.3396], ["H", 0.5, 0.8333, 0.3396], ["H", 0.6667, 0.6667, 0.3396], ["H", 0.6667, 0.1667, 0.3396], ["H", 0.8333, 0.5, 0.3396], ["H", 0.0, 0.8333, 0.3396], ["H", 1.0, 0.3333, 0.3396], ["Ga", 0.996, 0.5057, 0.9994], ["Ga", 0.1716, 0.8348, 0.9998], ["Ga", 0.0015, 0.9961, 0.9982], ["Ga", 0.1675, 0.3328, 0.0006], ["Ga", 0.3333, 0.6668, 0.9998], ["Ga", 0.3386, 0.1684, 0.9977], ["Ga", 0.4973, 0.4989, 0.0007], ["Ga", 0.664, 0.8323, 0.003], ["Ga", 0.4998, 0.0004, 0.0024], ["Ga", 0.6678, 0.3328, 0.9999], ["Ga", 0.8218, 0.6605, 0.9999], ["Ga", 0.8373, 0.1697, 0.0018], ["N", 0.168, 0.6668, 0.0134], ["N", 0.3336, 0.0026, 0.0139], ["N", 0.1674, 0.1637, 0.0126], ["N", 0.332, 0.5005, 0.0141], ["N", 0.4966, 0.8323, 0.0148], ["N", 0.5019, 0.3344, 0.0132], ["N", 0.6621, 0.6652, 0.0152], ["N", 0.8365, 1.0, 0.0133], ["N", 0.6688, 0.168, 0.0147], ["N", 0.8299, 0.4992, 0.0141], ["N", 0.9979, 0.8282, 0.0122], ["N", 0.002, 0.3393, 0.0133], ["Ga", 0.1671, 0.6666, 0.0547], ["Ga", 0.3329, 0.0008, 0.055], ["Ga", 0.1671, 0.1659, 0.0542], ["Ga", 0.3334, 0.5005, 0.0551], ["Ga", 0.4988, 0.8328, 0.0557], ["Ga", 0.5002, 0.3332, 0.0546], ["Ga", 0.6662, 0.6658, 0.0557], ["Ga", 0.8346, 0.0002, 0.055], ["Ga", 0.667, 0.1674, 0.0555], ["Ga", 0.8329, 0.4998, 0.055], ["Ga", 0.9996, 0.8326, 0.0541], ["Ga", 0.0009, 0.3351, 0.0548], ["N", 0.0, 0.5, 0.0687], ["N", 0.1667, 0.8333, 0.0687], ["N", 0.0, 0.0, 0.0687], ["N", 0.1667, 0.3333, 0.0687], ["N", 0.3333, 0.6667, 0.0687], ["N", 0.3333, 0.1667, 0.0687], ["N", 0.5, 0.5, 0.0687], ["N", 0.6667, 0.8333, 0.0687], ["N", 0.5, 0.0, 0.0687], ["N", 0.6667, 0.3333, 0.0687], ["N", 0.8333, 0.6667, 0.0687], ["N", 0.8333, 0.1667, 0.0687], ["Ga", 0.0, 0.5, 0.1102], ["Ga", 0.1667, 0.8333, 0.1102], ["Ga", 0.0, 0.0, 0.1102], ["Ga", 0.1667, 0.3333, 0.1102], ["Ga", 0.3333, 0.6667, 0.1102], ["Ga", 0.3333, 0.1667, 0.1102], ["Ga", 0.5, 0.5, 0.1102], ["Ga", 0.6667, 0.8333, 0.1102], ["Ga", 0.5, 0.0, 0.1102], ["Ga", 0.6667, 0.3333, 0.1102], ["Ga", 0.8333, 0.6667, 0.1102], ["Ga", 0.8333, 0.1667, 0.1102], ["N", 0.1667, 0.6667, 0.1238], ["N", 0.3333, 1.0, 0.1238], ["N", 0.1667, 0.1667, 0.1238], ["N", 0.3333, 0.5, 0.1238], ["N", 0.5, 0.8333, 0.1238], ["N", 0.5, 0.3333, 0.1238], ["N", 0.6667, 0.6667, 0.1238], ["N", 0.8333, 1.0, 0.1238], ["N", 0.6667, 0.1667, 0.1238], ["N", 0.8333, 0.5, 0.1238], ["N", 0.0, 0.8333, 0.1238], ["N", 1.0, 0.3333, 0.1238], ["Ga", 0.1667, 0.6667, 0.1653], ["Ga", 0.3333, 1.0, 0.1653], ["Ga", 0.1667, 0.1667, 0.1653], ["Ga", 0.3333, 0.5, 0.1653], ["Ga", 0.5, 0.8333, 0.1653], ["Ga", 0.5, 0.3333, 0.1653], ["Ga", 0.6667, 0.6667, 0.1653], ["Ga", 0.8333, 1.0, 0.1653], ["Ga", 0.6667, 0.1667, 0.1653], ["Ga", 0.8333, 0.5, 0.1653], ["Ga", 0.0, 0.8333, 0.1653], ["Ga", 1.0, 0.3333, 0.1653], ["N", 0.0, 0.5, 0.1789], ["N", 0.1667, 0.8333, 0.1789], ["N", 0.0, 0.0, 0.1789], ["N", 0.1667, 0.3333, 0.1789], ["N", 0.3333, 0.6667, 0.1789], ["N", 0.3333, 0.1667, 0.1789], ["N", 0.5, 0.5, 0.1789], ["N", 0.6667, 0.8333, 0.1789], ["N", 0.5, 0.0, 0.1789], ["N", 0.6667, 0.3333, 0.1789], ["N", 0.8333, 0.6667, 0.1789], ["N", 0.8333, 0.1667, 0.1789], ["Ga", 0.0, 0.5, 0.2204], ["Ga", 0.1667, 0.8333, 0.2204], ["Ga", 0.0, 0.0, 0.2204], ["Ga", 0.1667, 0.3333, 0.2204], ["Ga", 0.3333, 0.6667, 0.2204], ["Ga", 0.3333, 0.1667, 0.2204], ["Ga", 0.5, 0.5, 0.2204], ["Ga", 0.6667, 0.8333, 0.2204], ["Ga", 0.5, 0.0, 0.2204], ["Ga", 0.6667, 0.3333, 0.2204], ["Ga", 0.8333, 0.6667, 0.2204], ["Ga", 0.8333, 0.1667, 0.2204], ["N", 0.1667, 0.6667, 0.234], ["N", 0.3333, 1.0, 0.234], ["N", 0.1667, 0.1667, 0.234], ["N", 0.3333, 0.5, 0.234], ["N", 0.5, 0.8333, 0.234], ["N", 0.5, 0.3333, 0.234], ["N", 0.6667, 0.6667, 0.234], ["N", 0.8333, 1.0, 0.234], ["N", 0.6667, 0.1667, 0.234], ["N", 0.8333, 0.5, 0.234], ["N", 0.0, 0.8333, 0.234], ["N", 1.0, 0.3333, 0.234], ["H", 0.3333, 1.0, 0.2556], ["H", 0.1667, 0.1667, 0.2556], ["H", 0.3333, 0.5, 0.2556], ["H", 0.5, 0.8333, 0.2556], ["H", 0.6667, 0.6667, 0.2556], ["H", 0.6667, 0.1667, 0.2556], ["H", 0.8333, 0.5, 0.2556], ["H", 0.0, 0.8333, 0.2556], ["H", 1.0, 0.3333, 0.2556], ["O", 0.2172, 0.3319, 0.6359], ["O", 0.7849, 0.6384, 0.9617], ["Al", 0.2321, 0.0114, 0.7019], ["La", 0.6641, 0.9864, 0.6604], ["O", 0.9456, 0.5089, 0.703], ["Al", 0.6394, 0.6193, 0.7551], ["O", 0.3561, 0.1855, 0.959], ["La", 0.0939, 0.475, 0.808], ["O", 0.2543, 0.663, 0.8986], ["O", 0.6049, 0.2745, 0.8912], ["O", 0.5101, 0.4867, 0.7344], ["La", 0.578, 0.759, 0.8082], ["O", 0.2379, 0.6364, 0.7009], ["O", 0.3208, 0.1449, 0.6344], ["O", 0.7676, 0.2378, 0.6805], ["O", 0.8255, 0.1678, 0.9627], ["O", 0.817, 0.1781, 0.6308], ["O", 0.7063, 0.6467, 0.6786], ["O", 0.9354, 0.6777, 0.8472], ["La", 0.908, 0.6974, 0.7992], ["O", 0.8098, 0.646, 0.7499], ["O", 0.3552, 0.836, 0.7455], ["O", 0.4877, 0.5105, 0.9617], ["O", 0.3608, 0.4416, 0.6855], ["O", 0.6716, 0.3128, 0.9603], ["Al", 0.1757, 0.1623, 0.6501], ["O", 0.3248, 0.114, 0.731], ["Al", 0.9603, 0.2491, 0.7577], ["La", 0.4, 0.3952, 0.8169], ["La", 0.798, 0.7664, 0.869], ["O", 0.8952, 0.9834, 0.8904], ["O", 0.4366, 0.992, 0.8801], ["O", 0.9961, 0.9825, 0.9582], ["Al", 0.8139, 0.3412, 0.7112], ["O", 0.1947, 0.8502, 0.6339], ["O", 0.6405, 0.7749, 0.7554], ["O", 0.1238, 0.6881, 0.7918], ["La", 0.1942, 0.1821, 0.9319], ["La", 0.2573, 0.2875, 0.732], ["O", 0.5327, 0.2827, 0.831], ["O", 0.5103, 0.9227, 0.8107], ["La", 0.1121, 0.6533, 0.6667], ["La", 0.7858, 0.4306, 0.8579], ["O", 0.1772, 0.1231, 0.6862], ["Al", 0.346, 0.0033, 0.6457], ["Al", 0.6703, 0.1598, 0.9509], ["O", 0.8179, 0.2514, 0.7419], ["O", 0.0007, 0.4326, 0.8539], ["La", 0.3592, 0.8786, 0.9281], ["La", 0.9775, 0.2048, 0.8659], ["La", 0.6428, 0.369, 0.7686], ["La", 0.9795, 0.7376, 0.937], ["La", 0.6916, 0.1446, 0.8097], ["La", 0.5233, 0.0598, 0.7258], ["La", 0.3154, 0.9364, 0.7879], ["La", 0.9253, 0.8781, 0.7309], ["Al", 0.3436, 0.509, 0.6525], ["O", 0.4938, 0.005, 0.632], ["La", 0.3795, 0.5491, 0.8797], ["O", 0.9938, 0.5379, 0.9607], ["Al", 0.6124, 0.1204, 0.8856], ["O", 0.93, 0.2098, 0.7955], ["O", 0.6705, 0.343, 0.6359], ["O", 0.1909, 0.838, 0.961], ["O", 0.7167, 0.8332, 0.6308], ["O", 0.1573, 0.8833, 0.9001], ["O", 0.3799, 0.344, 0.8971], ["O", 0.5388, 0.1348, 0.7736], ["O", 0.0924, 0.8409, 0.7082], ["O", 0.2265, 0.9665, 0.8314], ["O", 0.819, 0.4299, 0.802], ["Al", 0.6249, 0.688, 0.6523], ["O", 0.1789, 0.2306, 0.8399], ["O", 0.7993, 0.5866, 0.8994], ["O", 0.0499, 0.8988, 0.7713], ["O", 0.9597, 0.473, 0.6352], ["O", 0.6085, 0.5545, 0.7904], ["O", 0.0089, 0.1253, 0.7463], ["O", 0.5186, 0.0143, 0.9638], ["O", 0.329, 0.5645, 0.8225], ["O", 0.6421, 0.8158, 0.9643], ["O", 0.0827, 0.2964, 0.9057], ["La", 0.46, 0.7006, 0.7152], ["O", 0.5486, 0.6818, 0.9127], ["La", 0.8038, 0.9778, 0.9346], ["La", 0.0616, 0.079, 0.8001], ["O", 0.022, 0.0391, 0.6344], ["O", 0.1664, 0.3307, 0.9619], ["O", 0.5049, 0.5293, 0.6338], ["O", 0.4943, 0.7152, 0.6661], ["La", 0.114, 0.6464, 0.739], ["Al", 0.5054, 0.6662, 0.9488], ["Al", 0.8094, 0.3175, 0.647], ["O", 0.2679, 0.5975, 0.6339], ["O", 0.6675, 0.0851, 0.9173], ["O", 0.5754, 0.6342, 0.8507], ["O", 0.1068, 0.4223, 0.7564], ["O", 0.8317, 0.8648, 0.8198], ["La", 0.3671, 0.155, 0.8653], ["O", 0.7364, 0.1653, 0.8584], ["La", 0.5666, 0.4192, 0.6842], ["O", 0.3499, 0.6692, 0.9592], ["La", 0.6026, 0.4354, 0.9285], ["La", 0.1248, 0.4796, 0.9352], ["La", 0.175, 0.7748, 0.8622], ["O", 0.3634, 0.0031, 0.682], ["O", 0.2789, 0.2578, 0.7805], ["O", 0.649, 0.3287, 0.7189], ["O", 0.6161, 0.935, 0.7058]]}, "definitions": "The barrier for holes is the channel's valence edge less the insulator's, and that for electrons is the insulator's conduction edge less the channel's. By our own rule, the glass's valence edge passes over one filled level for every 20 anions, which in oxides usually puts it 0.2 to 0.7 eV under the highest, and with nitrogen can put it further. Its conduction edge passes over up to as many empty levels that are spread over fewer than ten atoms.", "run_times": ["r²SCAN and HSE06 on the channel's crystal (4 atoms): 11 s on 16 vCPUs (Intel Xeon).", "melt, quench and vibrations of the glass with PET-MAD, 6 runs (100 atoms): 1,392 to 1,941 s each on 4 vCPUs (AMD EPYC).", "r²SCAN relaxation of the glass in the DFT code, 6 runs (100 atoms): 110 to 1,092 s each on 16 vCPUs (AMD EPYC, Intel Xeon).", "levels of the glass in the DFT code, once with HSE06 and twice with dielectric-dependent PBE0, 6 runs (100 atoms): 223 to 820 s each on 16 vCPUs (AMD EPYC, Intel Xeon).", "melt and quench of the insulator on the channel with PET-MAD, 10 runs (277 atoms): 650 to 2,382 s each on 16 vCPUs (AMD EPYC, Intel Xeon).", "r²SCAN relaxation of the stack in the DFT code, 10 runs (367 atoms): 335 to 1,178 s each on 16 vCPUs (AMD EPYC, Intel Xeon)."]}